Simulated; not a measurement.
{"film": "amorphous In–Ga–Zn oxide (In:Ga:Zn = 1:1:2)", "defect": "one added O", "series": "Added O atoms in amorphous In–Ga–Zn oxide (In:Ga:Zn = 1:1:2), from site to site", "method": "Plane-wave PAW DFT in our DFT code, at the one k-point (¼, ¼, ¼) and at the film's own fixed lattice. r²SCAN found the structures, with the middle of a smooth cutoff at 330 eV in the searches and then at 540 eV. HSE06, DD-PBE0 and HISS are single points at those structures, at 510 eV. DD-PBE0 has 1/ε∞ = 0.28 of exact exchange, by the film's calculated ε∞, and HISS is a double range-separated hybrid. An even number of electrons was relaxed without spin, and then tested for a lower magnetic state in r²SCAN, but in the hybrids only at a peroxide's saddles with a narrow gap. \"HSE06, relaxed\" is no single point, but has each structure converged again in HSE06. At each charge DFT relaxed starting structures about the site. Where a first round of those gave a form of the wanted sort, with an even number of electrons, a learned potential proposed more. The lowest form of that sort was taken, which needn't be the lowest in the cell. Where hops were searched, it then settled, step by step, into any lower minimum that it reaches with its charge kept, either over less than 0.2 eV or, if that minimum is no hop away, by a way no higher than its lowest hop. The film wasn't annealed about it. At −2 the added O is an oxide ion like the rest, and is taken to be the one that is left over when all O are matched to the perfect film's sites by the least movement. At 0 two O are bonded, as a peroxide. The first starts lay within about 3.5 Å of the chosen O, and were followed wherever they relaxed to. The charge −1, which has one hole within 4.2 Å of the added O, was searched from their forms. A single hole counts as trapped if two atoms have at least 0.45 of its spin in r²SCAN, by Hirshfeld's moments. r²SCAN tends to spread a hole, and to distort the film too little about it. It may find none where a hybrid would, and the hybrids' single points may bind one too weakly. That, or a missed form, would make the correlation energy U too low. So a hole was also relaxed in HSE06 directly, with the metals pushed back from one O near the defect, and the spin set there. It began from r²SCAN's lowest minimum, or from the form with no hole, and r²SCAN's starts may include its result. In \"HSE06, relaxed\", levels and comparisons between sites take the lower of the two forms, unless that hole went over 4.2 Å away. Where it's over 0.1 eV the lower, those comparisons leave out the other methods' values that involve this charge, as a film's means always do. They leave out those values in every method where HSE06's hole didn't stay at the defect, and r²SCAN's lies over 0.2 eV above one that spread or went elsewhere. A formation energy has the Fermi level at the same method's conduction edge, counts O from ½O₂ at rest, and has Kumagai and Oba's correction for a charge's images. A level (q/q′) is the Fermi level at which those charges' lowest forms tie. Unless they say otherwise, levels are counted from the same method's conduction edge in the perfect cell, with its atoms at rest, so a positive one is in the band. The valence edge is that cell's highest filled level, and a level under it means that the holes would rather be in the band. Two charges' forms may lie at different places, and what is calculated from both then includes the energy of that move. The edges are from a 2×2×2 mesh through Γ. Electrons that spread over more than a quarter of the atoms are the band's, and give no value. Atoms' charges and spins, lengths and harmonic wavenumbers are r²SCAN's, the last with all but the defect's own atoms held. A free energy adds the ideal gases, those atoms' modes and an O₂'s spin states, less the chosen O's three modes for each O of the film that those atoms include or replace, and no other change in the film's vibrations or edges. To see whether the glass itself had relaxed, each of r²SCAN's forms was undone and relaxed, which can miss a gain. A form one hop away wasn't, and may include one. It's the end of a hop that was recorded, and others may end lower. In, Ga and Zn count as bonded to O, F or N within 2.65, 2.35 and 2.5 Å, and to Cl within 0.35 more. Two anions are bonded within 2.1 Å, or 2.3 with Cl. A metal's count of O leaves out an added O₂. Its bond to O is broken or made if it passes that length by 0.15 Å on both sides. Coordinates are in Å from the middle of the defect's anions, or from the O that has most of a lone hole, as are a form's distances to the chosen site and to other forms. The film's change leaves out any atom that is added or taken out, with its bonds.", "film's_making": "The film is modelled by 8 cubic, periodic and stoichiometric cells of 162 atoms, with no surface and no hydrogen of their own. A learned potential cooled each from a melt, at 30 K/ps from 1,900 to 700 K, at no pressure. Most compositions were cooled more slowly, but those like this one then tend to crystallise. r²SCAN relaxed the cells to zero pressure, though a cube keeps a shear stress of about 1 GPa, and aged them: it put a vacancy (neutral, and +2) or a proton at each O, or a hydride beside each metal atom, relaxed, undid that and relaxed again, and kept any form that was over 0.04 eV lower with no O–O or metal–metal bond. A wider search can still find lower ones. A sputtered or ALD film isn't made so, and its structure may differ.", "known_errors": "At 30 sites of ten such defects in three compositions, r²SCAN's search was repeated with up to twice the starts and other random shakes. Of their 55 forms, 51 kept their energy within 0.05 eV. The other four differed by 0.3 to 0.5 eV (20 to 35% of r²SCAN's mean gap), two each way, so a search can miss a lower form. In cells four times as large, relaxed again in r²SCAN at the lower cutoff and with no new search, 55 formation energies moved by 0.13 eV, and 39 levels by 0.12 (root mean squares; both about 9% of that gap). Those of charged added O, of two holes and of two trapped electrons moved by up to 0.5. At the same structures, 16 r²SCAN levels differed in VASP by 0.04 eV, and 47 formation energies by 0.08 (root mean squares; 3 and 6% of that gap). From each method's conduction edge, 27 two-electron levels of added O, and of N, F or Cl in an O's place, lay on average 0.60 eV higher in r²SCAN than in the RPA with G₀W₀'s edge, and 0.42 higher in HSE06 (20 and 14% of G₀W₀'s gap). DD-PBE0's and HISS's differed from the RPA's by 2 and 4% of it (root mean squares).", "lab_check": "No energy or level of this defect in an amorphous film was compared with a measurement, so those and their trends with composition are unchecked. We found no sound measured energy of a peroxide of In, Ga or Zn. In crystals, the enthalpies of making Li₂O₂, SrO₂ and BaO₂ from their metals' oxides and O₂ were compared with measured ones, at 298 K and with r²SCAN's harmonic modes. HSE06's were too high by 0.29 eV for each added O (a root mean square; 49% of their size), which misses our bar of 0.2 eV, DD-PBE0's by 49%, HISS's by 41% and r²SCAN's by 27%. HSE06's changes between metals were off by 17% of the measured changes, within our bar of 50%. HSE06's gap of amorphous InGaZnO₄ is 21% under measured ones, and DD-PBE0's and HISS's are 8 to 9% over.", "cell": {"atoms": "In18 Ga18 Zn36 O90", "side_Å": 12.73, "film's_density_g/cm³": 5.67}, "site": "cell 8, site 133, an O that was chosen at random, apart from its cell's others", "cell's_gap_eV": {"r²SCAN": 1.32, "HSE06": 2.43, "DD-PBE0": 3.41, "HISS": 3.34, "HSE06, relaxed": 2.46}, "calculated_static_permittivity_in_the_correction": 11.5, "charges": [{"charge": "0", "starting_structures": "51", "it_is": "a peroxide ion", "bonds": ["O–O at 1.490 Å"], "its_anions": [{"atom": "O", "its_metals_(and_how_many_O_each_has)": "Zn at 1.98 Å (4 O), In at 2.30 Å (6 O), In at 2.33 Å (6 O)", "Bader_charge_e": -0.74}, {"atom": "O", "its_metals_(and_how_many_O_each_has)": "Zn at 2.05 Å (5 O), Zn at 2.30 Å (5 O)", "Bader_charge_e": -0.68}], "from_the_chosen_site_Å": 3.65, "film's_change": {"furthest_move": "Zn by 0.40 Å", "bonds_broken": "1 Zn–O"}, "atoms_within_3.5_Å_xyz": "O 0.44 -0.55 0.25; O -0.44 0.55 -0.25; Zn 1.00 0.21 1.99; Zn 0.74 1.94 -1.18; In 2.00 -0.83 -1.41; In -0.87 -2.48 0.30; O -0.85 0.66 2.42; Zn -1.24 2.11 1.23; O 0.80 0.45 -2.61; O 0.00 -2.35 -1.70; O -2.60 -1.32 -0.10; In -0.80 -0.88 -2.94; O 2.80 1.19 -0.95; Ga -3.01 0.20 -1.08; O 0.08 3.20 0.38; O -2.02 0.77 -2.52; O -3.16 1.26 0.46; O 2.64 -2.20 -0.04; In -2.84 -0.54 1.88", "its_own_atoms'_wavenumbers_cm⁻¹": [853, 482, 425, 324, 270, 225], "highest_filled_Kohn–Sham_level,_where_it's_over_the_valence_edge_and_lies_at_the_defect,_from_the_conduction_edge_eV": {"r²SCAN": -1.04, "HSE06": -2.21, "DD-PBE0": -3.21, "HISS": -3.18, "HSE06, relaxed": -2.15}, "formation_energy_eV": {"r²SCAN": 0.77, "HSE06": 0.97, "DD-PBE0": 0.96, "HISS": 0.9, "HSE06, relaxed": 0.96}, "to_add_for_a_free_energy_eV": {"against": "0.2 bar of O₂"}}, {"charge": "−1", "starting_structures": "8", "its_anions": [{"atom": "O", "its_metals_(and_how_many_O_each_has)": "Ga at 1.91 Å (5 O), Ga at 1.93 Å (5 O), Zn at 2.02 Å (4 O), Zn at 2.02 Å (4 O)", "Bader_charge_e": -1.31}], "atoms_with_at_least_0.1_of_the_hole's_spin": [{"atom": "O", "its_metals_(and_how_many_O_each_has)": "Ga at 1.98 Å (5 O), Zn at 2.00 Å (5 O), Zn at 2.05 Å (5 O), In at 2.11 Å (5 O)", "Bader_charge_e": -1.16, "spin": 0.23, "is_the_defect's_own_atom": false}, {"atom": "O", "its_metals_(and_how_many_O_each_has)": "Zn at 1.93 Å (4 O), Zn at 1.95 Å (5 O), Zn at 2.00 Å (5 O), Zn at 2.17 Å (5 O)", "Bader_charge_e": -1.17, "spin": 0.22, "from_the_first_Å": 2.59, "is_the_defect's_own_atom": false}, {"atom": "Zn", "Bader_charge_e": 1.43, "spin": 0.13, "from_the_first_Å": 2.0, "is_the_defect's_own_atom": false}, {"atom": "O", "its_metals_(and_how_many_O_each_has)": "Ga at 1.82 Å (4 O), Ga at 1.87 Å (5 O), Zn at 1.92 Å (5 O)", "Bader_charge_e": -1.26, "spin": 0.1, "from_the_first_Å": 2.45, "is_the_defect's_own_atom": false}], "from_the_chosen_site_Å": 5.16, "film's_change": {"furthest_move": "O by 1.26 Å", "move_over_0.5_Å": "3 O and 2 Zn", "bonds_broken": "1 Ga–O and 3 Zn–O", "bonds_made": "3 Zn–O"}, "atoms_within_3.5_Å_xyz": "O 0.00 0.00 0.00; Ga -0.68 -1.65 -0.69; Ga -1.67 0.50 0.82; Zn 1.18 0.11 1.63; Zn 1.10 1.54 -0.71; O -1.91 -1.36 0.90; O 0.36 -1.39 -2.36; O -0.41 1.01 2.54; O -2.33 1.28 -0.83; O 2.57 1.02 0.66; O -0.02 2.87 0.05; O -0.02 -3.17 0.15; O 2.11 1.01 -2.21; O 1.48 -1.46 2.64; O -2.00 -1.94 -1.99; Ga -1.50 2.92 -1.04; In -0.57 -2.68 2.16", "formation_energy_eV": {"r²SCAN": -0.66, "HSE06": -0.12, "DD-PBE0": -0.47, "HISS": -0.34, "HSE06, relaxed": -0.17}, "of_which_the_images'_correction_in_r²SCAN_eV": 0.09, "the_hole_as_it_relaxed_in_HSE06_directly,_with_that_method's_lengths_and_spins": {"its_anions": [{"atom": "O", "its_metals_(and_how_many_O_each_has)": "Ga at 1.91 Å (5 O), Ga at 1.93 Å (5 O), Zn at 2.01 Å (4 O), Zn at 2.01 Å (4 O)"}], "atoms_with_at_least_0.1_of_the_hole's_spin": [{"atom": "O", "its_metals_(and_how_many_O_each_has)": "Ga at 2.00 Å (5 O), Zn at 2.11 Å (5 O), In at 2.13 Å (5 O), Zn at 2.16 Å (5 O)", "spin": 0.56, "is_the_defect's_own_atom": false}, {"atom": "O", "its_metals_(and_how_many_O_each_has)": "Zn at 1.94 Å (4 O), Zn at 1.95 Å (5 O), Zn at 2.01 Å (5 O), Zn at 2.08 Å (5 O)", "spin": 0.11, "from_the_first_Å": 2.61, "is_the_defect's_own_atom": false}, {"atom": "O", "its_metals_(and_how_many_O_each_has)": "Ga at 1.84 Å (4 O), Ga at 1.86 Å (5 O), Zn at 1.92 Å (5 O)", "spin": 0.11, "from_the_first_Å": 2.42, "is_the_defect's_own_atom": false}], "from_the_chosen_site_Å": 5.13, "from_the_other_charges'_forms_Å": {"0": 3.2, "−2": 0.0}, "film's_change": {"furthest_move": "O by 1.27 Å", "move_over_0.5_Å": "3 O and 2 Zn", "bonds_broken": "1 Ga–O and 3 Zn–O", "bonds_made": "3 Zn–O"}, "formation_energy_eV": {"HSE06, relaxed": -0.17}}}, {"charge": "−2", "starting_structures": "48", "it_is": "an oxide ion", "its_anions": [{"atom": "O", "its_metals_(and_how_many_O_each_has)": "Ga at 1.91 Å (5 O), Ga at 1.94 Å (5 O), Zn at 2.01 Å (4 O), Zn at 2.01 Å (4 O)", "Bader_charge_e": -1.31}], "from_the_chosen_site_Å": 5.14, "film's_change": {"furthest_move": "O by 1.28 Å", "move_over_0.5_Å": "3 O and 2 Zn", "bonds_broken": "1 Ga–O and 3 Zn–O", "bonds_made": "3 Zn–O"}, "atoms_within_3.5_Å_xyz": "O 0.00 0.00 0.00; Ga -1.68 0.47 0.78; Ga -0.63 -1.67 -0.75; Zn 1.19 0.11 1.61; Zn 1.11 1.50 -0.75; O -1.90 -1.38 0.89; O 0.46 -1.42 -2.30; O -0.38 1.02 2.55; O -2.32 1.27 -0.86; O 2.60 1.00 0.62; O 0.01 2.86 0.02; O -0.01 -3.19 0.15; O 2.12 1.03 -2.25; O 1.52 -1.46 2.62; O -1.98 -1.92 -2.01; Ga -1.47 2.90 -1.07; In -0.55 -2.67 2.13", "its_own_atoms'_wavenumbers_cm⁻¹": [597, 509, 404], "highest_filled_Kohn–Sham_level,_where_it's_over_the_valence_edge_and_lies_at_the_defect,_from_the_conduction_edge_eV": {"r²SCAN": -0.65, "HSE06": -1.83, "DD-PBE0": -2.82, "HISS": -2.72, "HSE06, relaxed": -1.89}, "formation_energy_eV": {"r²SCAN": -1.5, "HSE06": -1.7, "DD-PBE0": -2.55, "HISS": -2.61, "HSE06, relaxed": -1.76}, "of_which_the_images'_correction_in_r²SCAN_eV": 0.43, "to_add_for_a_free_energy_eV": {"against": "0.2 bar of O₂", "100 °C": 0.41}}], "between_the_charges'_forms_in_r²SCAN_Å": {"0 and −1": 3.2, "0 and −2": 3.2, "−1 and −2": 0.1}, "levels_from_the_conduction_edge_eV": {"(0/−2)": {"r²SCAN": -1.14, "HSE06": -1.33, "DD-PBE0": -1.75, "HISS": -1.76, "HSE06, relaxed": -1.36}, "(0/−1)": {"r²SCAN": -1.43, "HSE06": -1.09, "DD-PBE0": -1.42, "HISS": -1.24, "HSE06, relaxed": -1.13}, "(−1/−2)": {"r²SCAN": -0.84, "HSE06": -1.58, "DD-PBE0": -2.08, "HISS": -2.27, "HSE06, relaxed": -1.6}}, "those_levels_over_the_valence_edge_eV": {"(0/−2)": {"r²SCAN": 0.18, "HSE06": 1.1, "DD-PBE0": 1.66, "HISS": 1.58, "HSE06, relaxed": 1.1}, "(0/−1)": {"r²SCAN": -0.11, "HSE06": 1.34, "DD-PBE0": 1.99, "HISS": 2.1, "HSE06, relaxed": 1.33}, "(−1/−2)": {"r²SCAN": 0.48, "HSE06": 0.85, "DD-PBE0": 1.33, "HISS": 1.07, "HSE06, relaxed": 0.87}}, "correlation_energy_U,_the_second_electron's_level_less_the_first's_eV": {"r²SCAN": 0.59, "HSE06": -0.49, "DD-PBE0": -0.66, "HISS": -1.03, "HSE06, relaxed": -0.47}, "stablest_of_these_charges_at_the_conduction_edge,_before_any_hop": {"r²SCAN": "−2", "HSE06": "−2", "DD-PBE0": "−2", "HISS": "−2", "HSE06, relaxed": "−2"}, "those_methods_agree_on_it": true, "notes": ["In r²SCAN the level (0/−1) is under the valence edge, so that charge's holes would rather be in the band."], "note_on_the_runs": "A run of rough relaxations has up to four, with the time of all and the steps of the longest.", "run_times": ["rough r²SCAN relaxations of a search, in our DFT code, 38 runs (162 to 163 atoms): 73 to 4,781 s each on 4 vCPUs (AMD EPYC, Intel Xeon).", "relaxations with a learned potential, and not DFT, 2 runs (163 atoms): 4 to 6 s each on one shared H100.", "r²SCAN relaxation and single point, in our DFT code, 5 runs (162 to 163 atoms): 170 to 737 s each on 8 vCPUs (AMD EPYC, Intel Xeon).", "single points in HSE06, DD-PBE0, HISS, with the search for lower states, in our DFT code, 3 runs (163 atoms): 40 to 195 s each on one H100.", "HSE06 relaxation and single point, in our DFT code, 4 runs (163 atoms): 26 to 87 s each on one H100.", "r²SCAN force constants by finite differences, in our DFT code, 3 runs (162 to 163 atoms): 160 to 385 s each on 8 vCPUs (AMD EPYC).", "the molecule O₂ in each method, in our DFT code (2 atoms): 54 s on one H200.", "rough r²SCAN relaxations of a search, in our DFT code (162 atoms): 45 s on 8 vCPUs (AMD EPYC).", "single points in HSE06, DD-PBE0, HISS, with the search for lower states, in our DFT code (162 atoms): 41 s on one H200.", "HSE06 relaxation and single point, in our DFT code (162 atoms): 23 s on one H200.", "single points in r²SCAN, HSE06, DD-PBE0, HISS, with the search for lower states, in our DFT code (162 atoms): 154 s on one H200.", "single points in HSE06, with the search for lower states, in our DFT code (162 atoms): 38 s on one H200."]}